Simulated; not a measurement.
{"formula": "MgPd3B", "space_group": "C2", "property": "Bader charges", "method": {"name": "r²SCAN, with Bader's analysis of the density", "program": "our DFT code", "known_error": "In our tests on over 100 crystals, our DFT code's and VASP's mean charges of an element differed by 0.01 e in the median, and by about 0.3 e at most, in perchlorates, where our DFT code's match a calculation with all the electrons."}, "notes": ["Sites are numbered by element in the order of the structure's list, and are given only where an element's atoms differ by 0.05 e or more.", "A Bader charge is not an oxidation state: in a salt it's usually smaller, and in an alloy it also counts how the atoms share the space.", "Our own script averages the atoms' charges, and gives any maximum of the density on a bond between two like atoms of a non-metal or metalloid to those atoms.", "Electrons between the atoms, as in an electride, count as an atom's unless the density has a maximum there."], "values": {"mean_charges_e": {"Mg": 1.61, "Pd": -0.56, "B": 0.08}, "charges_of_unlike_sites_e": {"Pd1": -0.72, "Pd2": -0.46, "Pd3": -0.53, "Pd4": -0.57}, "mean_basin_volumes_Å3": {"Mg": 5.7, "Pd": 18.7, "B": 7.5}}, "structure": {"cell": {"a": 7.883, "b": 7.977, "c": 4.469, "beta": 98.95}, "sites": [["Mg", "2a", 0, 0, 0], ["Mg", "2a", 0, 0.42, 0], ["Pd", "2b", 0, 0.2409, 0.5], ["Pd", "2b", 0, 0.6098, 0.5], ["Pd", "4c", 0.1869, 0.9269, 0.5477], ["Pd", "4c", 0.2059, 0.7022, 0.0499], ["B", "4c", 0.2389, 0.1701, 0.3949]], "relaxed_in": "r²SCAN", "starting_structure": "a calculated one from the Alexandria database"}, "ground_state": {"method": "r²SCAN", "program": "our DFT code", "energy_above_hull_meV_per_atom": 56, "magnetic_order": "none"}, "run_times": {"this_property": ["Our DFT code, r²SCAN single point with Bader charges (10 atoms, 726 k-points): 41 s on 16 vCPUs (Intel Xeon)."]}}